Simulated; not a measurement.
{"formula": "ErAuSn", "space_group": "P6_3mc", "property": "Mössbauer parameters", "of": {"nucleus": "119Sn"}, "method": {"name": "r²SCAN", "program": "our DFT code", "known_error": "In our tests its isomer shifts missed 27 measured ones by 0.12 mm/s on average, and its splittings were typically a quarter off, and too large for tin(II)."}, "notes": ["The parameters are for atoms at rest. Velocities are for the γ ray of 23.87 keV. The splitting has the sign of eQVzz, for the excited level's tabulated quadrupole moment Q of −132 mb (Stone, IAEA, INDC(NDS)-0833, 2021).", "The isomer shift is against CaSnO₃ or SnO₂, from the density at the nucleus by a straight line that is fitted to the measured shifts of 27 sites. How well it ranks similar crystals hasn't been tested. Any hyperfine field from the 4f moments of Er is left out.", "Spin–orbit coupling is left out, which can move the gradients at and beside Au and Sn. In our tests it moved some heavy elements' by next to nothing, and Bi's in Bi₂Se₃ by over half.", "The remaining notes are on the crystal's structure and ground state.", "Er is calculated as trivalent, with its 4f electrons held in the core, so their moment and levels are left out. Its PAW file is pslibrary's, regenerated with an added f projector that was set by agreement with VASP.", "The ground state's values with spin–orbit coupling are our DFT code's without it, plus the changes that VASP finds in r²SCAN, since our DFT code can't add it with our PAW files that hold 4f electrons in the core."], "structure": {"cell": {"a": 4.638, "c": 7.413}, "sites": [["Er", "2a", 0, 0, 0], ["Au", "2b", "1/3", "2/3", 0.1645], ["Sn", "2b", "1/3", "2/3", 0.7728]], "relaxed_in": "r²SCAN", "starting_structure": "a calculated one from the Open Quantum Materials Database"}, "values": {"sites": {"Sn": {"isomer_shift_mm_per_s": 1.66, "quadrupole_splitting_mm_per_s": -0.71, "Vzz_1e21_V_per_m2": 8.54, "asymmetry": 0, "Vzz_axis": "along c (towards a neighbouring Au)"}}}, "ground_state": {"method": "r²SCAN", "program": "our DFT code", "energy_above_hull_meV_per_atom": 70, "magnetic_order_without_4f_moments": "none"}, "notes_on_the_results": {"notes": ["By Löwdin's projections, Sn's valence shell holds 1.40 s and 3.28 p electrons, of which the p orbital along the axis of Vzz holds 1.02 electrons, and the two across it 1.13 each on average. These counts move charge from anions to cations, so they compare only between sites with like neighbours, and to about 0.03 electron. In our tests an imbalance of under 0.2 electron followed the gradient poorly. In a few test crystals an s electron was worth about +3.6 mm/s of shift, and a p electron −0.4.", "The remaining notes are on the crystal's structure and ground state.", "The crystal lies 70 meV per atom above another structure of this formula, a measured one (COD 1510129) in space group F-43m."]}, "run_times": {"this_property": ["Our DFT code, r²SCAN single point with electric field gradients, 2 runs (6 atoms): 26 s (1,764 k-points) and 50 s (3,300 k-points) on 4 vCPUs (AMD EPYC).", "Our DFT code, r²SCAN single point (6 atoms, 847 k-points): 25 s on 4 vCPUs (AMD EPYC).", "Together these used 6.7 vCPU-minutes."]}}